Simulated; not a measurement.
{"formula": "C13H14CdCl2N2", "space_group": "P2/c", "property": "orbital make-up of the electronic states", "method": {"name": "r²SCAN+rVV10, with Löwdin's projections of the states", "program": "our DFT code", "known_error": "In our tests on 61 crystals, our DFT code and VASP agreed within 0.05 eV on a centre and 1 point on a share nine times in ten, but another choice of orbitals often changes a share by 10 to 60% of itself, and typically moves a centre by 0.1 eV, or by 0.3 for an early metal's d and 0.7 for a metal's p."}, "notes": ["Our DFT code projects the states on free atoms' orbitals, made orthogonal by Löwdin's method, and our own script averages over energy, so counts and shares are approximate.", "A shell's centre is the mean energy of the middle 80% of its filled states, over all its element's atoms, and its marks are the means around their 10% and 90% points. Its count includes its share of the bonds, so a formally empty shell has one too.", "What a shell has below the lowest energy that is counted, as in the 2s bands of N, O and F, is left out, so its count can be short.", "In our tests against measurement (in arXiv:1505.05245 and arXiv:2007.11150), r²SCAN put the d states of Zn and Cd 1.6 to 3.2 eV too high.", "Energies are from the valence-band top, and states are counted down to −12 eV, or −17 for Cd 4d. A shell may have gaps between its marks, so its centre is a mean and needn't be a level. Weight in a distant band can pull a mark far out, and the centre too.", "The shares of the highest filled and the lowest empty state are means over any states that are degenerate with them. Those within 0.3 eV can differ, since a flatter band nearby can outweigh that state.", "The rest of the states lies in shells that aren't named, such as most elements' outer s, or in no orbital, as between the atoms. Most metals' empty p shells aren't projected on, so their neighbours' counts and shares take in part of that weight.", "The remaining notes are on the crystal's structure and ground state.", "The gap in r²SCAN+rVV10 is typically 20 to 30% too narrow, by our tests."], "values": {"filled_shells": {"N 2p": {"electrons_per_atom": 4.0, "centre_eV": -6.28, "lower_mark_eV": -9.1, "upper_mark_eV": -1.9}, "H 1s": {"electrons_per_atom": 0.6, "centre_eV": -6.32, "lower_mark_eV": -9.9, "upper_mark_eV": -3.5}, "Cd 4d": {"electrons_per_atom": 10.0, "centre_eV": -7.62, "lower_mark_eV": -8.1, "upper_mark_eV": -6.8}, "C 2p": {"electrons_per_atom": 2.8, "centre_eV": -5.07, "lower_mark_eV": -9.6, "upper_mark_eV": -1.3}, "Cl 3p": {"electrons_per_atom": 5.7, "centre_eV": -2.26, "lower_mark_eV": -3.8, "upper_mark_eV": -1.5}}, "shares_within_0.3_eV_of_the_valence_band_top_percent": {"C 2p": 74, "N 2p": 16, "Cl 3p": 4, "H 1s": 1, "Cd 4d": 1, "the rest": 3}, "shares_within_0.3_eV_of_the_conduction_band_bottom_percent": {"C 2p": 79, "Cl 3p": 1, "H 1s": 1, "the rest": 17}, "shares_of_the_highest_filled_state_percent": {"C 2p": 70, "N 2p": 17, "Cl 3p": 7, "Cd 4d": 1, "H 1s": 1, "the rest": 4}, "shares_of_the_lowest_empty_state_percent": {"C 2p": 55, "Cl 3p": 3, "H 1s": 2, "N 2p": 1, "the rest": 39}}, "structure": {"cell": {"a": 13.429, "b": 4.2, "c": 12.001, "beta": 109.1}, "sites": [["N", "4g", 0.1489, 0.2122, 0.203], ["H", "4g", 0.1197, 0.2946, 0.1184], ["H", "4g", 0.1728, 0.4044, 0.2571], ["H", "4g", 0.1901, 0.0957, 0.5308], ["H", "4g", 0.2928, 0.0291, 0.4051], ["H", "4g", 0.339, 0.4617, 0.5509], ["H", "4g", 0.4444, 0.3245, 0.9249], ["H", "4g", 0.4833, 0.2295, 0.173], ["Cd", "2e", 0, 0.0804, 0.25], ["C", "2f", 0.5, 0.3848, 0.25], ["C", "4g", 0.2336, 0.0034, 0.7159], ["C", "4g", 0.2464, 0.1458, 0.6169], ["C", "4g", 0.3038, 0.0756, 0.8273], ["C", "4g", 0.331, 0.3488, 0.6289], ["C", "4g", 0.3886, 0.2763, 0.8379], ["C", "4g", 0.4045, 0.4131, 0.739], ["Cl", "4g", 0.0746, 0.3736, 0.9]], "relaxed_in": "r²SCAN+rVV10", "starting_structure": "a measured one from the Crystallography Open Database"}, "ground_state": {"method": "r²SCAN+rVV10", "program": "our DFT code", "energy_above_hull_meV_per_atom": 133, "magnetic_order": "none"}, "run_times": {"this_property": ["Our DFT code, r²SCAN+rVV10 single point with density of states (64 atoms, 54 k-points, 325-point k-mesh for the density of states): 1.7 min on 16 vCPUs (AMD EPYC)."]}}